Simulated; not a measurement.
{"formula": "V2S3", "space_group": "P-1", "property": "electronic permittivity and Born charges", "method": {"name": "HSE06 perturbation theory, with the ions held, on the structure from r²SCAN, in its magnetic order and averaged over that order's domains", "program": "dft", "known_error": "In our tests of HSE06 on 15 magnetic insulators, beside four in which it gave no value or didn't finish, the electronic permittivity was typically 6% from the measured one, and no crystal's mean error was much over 10%, except in two compounds of Eu, whose values were 20 and 51% too high."}, "notes": ["HSE06, or a U, can also open a gap in a crystal that is really a metal, and an insulator's response then doesn't apply to it.", "The indices and the reflectance, at normal incidence, hold well below the gap and above the vibrations, and the polarisability is by Clausius and Mossotti's relation. A single permittivity is a mean over directions, and the single index and the reflectance follow from the mean electronic permittivity. The principal indices are listed lowest first, and the birefringence is their spread.", "Tensors have x along a and y in the plane of a and b, and a Born tensor is that of the atom at its site's listed position, with a row for each direction of the field. An element's sites are numbered in the structure's order.", "The structure's stability wasn't tested in HSE06.", "The remaining notes are on the crystal's structure and ground state.", "r²SCAN can give a metal moments that are too large, or that the real one lacks, and can choose the wrong order.", "r²SCAN's large moments on V made several metals' volumes over 5% too large in our tests."], "caution": "Some of these results are doubtful; see the notes after them.", "structure": {"cell": {"a": 5.798, "b": 5.912, "c": 6.598, "alpha": 64.79, "beta": 64.59, "gamma": 61.47}, "sites": [["V", "1a", 0, 0, 0], ["V", "1h", 0.5, 0.5, 0.5], ["V", "2i", 0.1763, 0.1893, 0.4833], ["S", "2i", 0.0875, 0.4107, 0.7523], ["S", "2i", 0.2372, 0.9107, 0.2653], ["S", "2i", 0.4064, 0.7589, 0.7469]], "relaxed_in": "r²SCAN", "starting_structure": "a calculated one from the Alexandria database"}, "values": {"electronic_permittivity": 11.8, "refractive_index": 3.44, "principal_refractive_indices": [3.204, 3.436, 3.668], "birefringence": 0.465, "reflectance_below_the_gap": 0.302, "electronic_polarisability_Å3_per_formula_unit": 16.1, "electronic_permittivity_tensor": [[12.8, 1.2, -0.5], [1.2, 11.3, 0.5], [-0.5, 0.5, 11.4]], "born_charges_e": [{"site": "V1", "mean": 4.03, "tensor": [[2.55, 0.15, -0.61], [-0.07, 2.33, -0.27], [-0.08, -0.26, 7.2]]}, {"site": "V2", "mean": 2.98, "tensor": [[2.92, -0.55, 0.12], [1.0, 3.98, -0.1], [0.47, -0.03, 2.03]]}, {"site": "V3", "mean": 2.53, "tensor": [[3.75, 0.98, 0.78], [0.23, 2.57, 0.64], [-0.6, 0.46, 1.28]]}, {"site": "S1", "mean": -1.81, "tensor": [[-1.97, -0.34, 0.1], [-0.94, -1.6, 0.08], [0.59, 0.77, -1.86]]}, {"site": "S2", "mean": -2.16, "tensor": [[-2.8, -0.2, -0.75], [-0.14, -1.49, -0.06], [-0.88, 0.03, -2.17]]}, {"site": "S3", "mean": -2.07, "tensor": [[-1.71, -0.24, 0.12], [0.39, -2.63, -0.47], [0.69, -1.11, -1.87]]}]}, "ground_state": {"method": "r²SCAN", "program": "dft", "energy_above_hull_meV_per_atom": 19, "magnetic_order": "antiferromagnetic"}, "notes_on_the_results": {"notes": ["Those differ slightly, which adds to the error of any difference between the runs, and can by itself fail a check.", "The field's first k-mesh was too coarse, so HSE06's response is from a finer one.", "The crystal has no gap in r²SCAN, and a separate run found one of 0.71 eV in HSE06.", "Where the gap without exact exchange is narrow or closed, as it is here, HSE06's electronic permittivity can be far off.", "The remaining notes are on the crystal's structure and ground state.", "The crystal's relaxation began in space group P1 with 10 atoms in the primitive cell, and ended within 0.03 Å of the higher symmetry of space group P-1.", "The ground state's bands, in r²SCAN, touch or overlap only slightly, and that functional can close a real gap."]}, "run_times": {"this_property": ["HSE06 single point (20 atoms, 24 k-points, spin-polarised): 1.9 min on 16 vCPUs (Intel Xeon).", "HSE06 DFPT permittivity and Born charges with their ground state (20 atoms, 24 k-points, spin-polarised): 2.4 h on 32 vCPUs (Intel Xeon).", "PBEsol+U single point, 10 runs (20 atoms, spin-polarised): from 14 s (18 k-points, light settings) to 54 s (32 k-points) on 4 vCPUs, summing to 4.7 min.", "PBEsol+U single point (20 atoms, 280 k-points, spin-polarised): 52 s on 16 vCPUs (Intel Xeon).", "PBEsol+U search for the lowest filling of the orbitals, 2 runs (20 atoms, 8 k-points, spin-polarised, light settings): 23 s to 1.7 min each on 4 vCPUs (Intel Xeon).", "PBEsol+U single point with band energies, 3 runs (20 atoms, 280 k-points, spin-polarised): from 28 s (bands at 15 k-points) to 1.7 min (bands at 324 k-points) on 16 vCPUs (Intel Xeon), summing to 3.2 min.", "HSE06 DFPT permittivity and Born charges with their ground state (20 atoms, 96 k-points, further k-points of its own for the field's response, spin-polarised): 2.2 h on 32 vCPUs (Intel Xeon).", "Together these used 150 vCPU-hours."]}}